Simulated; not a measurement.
{"series": "GaN with 2 Mg on cation sites and 1 X on cation sites, in a cell of 48 formula units, stress-free", "what_changes": "the element X", "about": "These values are gathered from the members' own records, and the series may have further members that aren't given here. A pair of members is compared in the methods that have both. The methods disagree on it if two put it in opposite orders, each by more than any stated margin, and it's otherwise too close to tell if one is within that margin. Signs are counted likewise. A percentage is null where the mean size is within the margin. Agreement between methods doesn't show that they're right.", "quantities": [{"quantity": "the rock salt phase's energy over the wurtzite phase's, in meV per formula unit", "methods_and_checks": ["DFT, from structures that the learned potential PET-MAD proposed. Each semilocal functional has its own relaxations, and any other method is a single point on those of r²SCAN+rVV10. Rock salt's cations are always quasi-random. The nearest checks against measurements follow, for r²SCAN+rVV10. The dopant's share past which rock salt is lower than wurtzite, against where it first appears in films: 33% off on 4 values (mark 25%). This missed our marks. It's 49% against 35 to 40% in AlScN, 37% against 58% in ZnMgO, and 19% against 30% in AlCrN."], "members": [{"member": "Nb", "r²SCAN+rVV10": 793.4, "r²SCAN": 848.7, "PBEsol": 761.7, "LDA": 776.6, "HSE06": 856.3}, {"member": "Ta", "r²SCAN+rVV10": 791.2, "r²SCAN": 846.6, "PBEsol": 760.3, "LDA": 775.9, "HSE06": 853.1}], "agreement": {"margin": 2.0, "all methods": {"on_each_member's_sign": {"agree": 2, "disagree": 0}, "on_each_pair's_order": {"agree": 0, "disagree": 0, "too_close_to_tell": 1}}, "r²SCAN against r²SCAN+rVV10": {"on_each_member's_sign": {"agree": 2, "disagree": 0}, "on_each_pair's_order": {"agree": 1, "disagree": 0}, "mean_difference": 55.4, "mean_absolute_difference_as_percent_of_the_mean_size": 7.0, "mean_absolute_difference_in_changes_between_members_as_percent_of_their_mean_size": 4.5}, "PBEsol against r²SCAN+rVV10": {"on_each_member's_sign": {"agree": 2, "disagree": 0}, "on_each_pair's_order": {"agree": 0, "disagree": 0, "too_close_to_tell": 1}, "mean_difference": -31.3, "mean_absolute_difference_as_percent_of_the_mean_size": 4.0, "mean_absolute_difference_in_changes_between_members_as_percent_of_their_mean_size": 36.4}, "LDA against r²SCAN+rVV10": {"on_each_member's_sign": {"agree": 2, "disagree": 0}, "on_each_pair's_order": {"agree": 0, "disagree": 0, "too_close_to_tell": 1}, "mean_difference": -16.1, "mean_absolute_difference_as_percent_of_the_mean_size": 2.0, "mean_absolute_difference_in_changes_between_members_as_percent_of_their_mean_size": 68.2}, "HSE06 against r²SCAN+rVV10": {"on_each_member's_sign": {"agree": 2, "disagree": 0}, "on_each_pair's_order": {"agree": 1, "disagree": 0}, "mean_difference": 62.4, "mean_absolute_difference_as_percent_of_the_mean_size": 7.9, "mean_absolute_difference_in_changes_between_members_as_percent_of_their_mean_size": 45.5}}}, {"quantity": "the wurtzite phase's gap, in eV", "methods_and_checks": ["DFT, from structures that the learned potential PET-MAD proposed. Each semilocal functional has its own relaxations, and any other method is a single point on those of r²SCAN+rVV10. The gap counts a defect's level. The nearest checks against measurements follow. The HSE06 gap, against AlScN, AlBN, AlYN and ZnMgO films: 12% off on 13 values (mark 10%); the changes are 39% off; 7 of 8 go the right way. This missed our marks."], "members": [{"member": "Nb", "r²SCAN+rVV10": 2.33, "r²SCAN": 2.32, "PBEsol": 1.85, "LDA": 2.07, "HSE06": 3.21}, {"member": "Ta", "r²SCAN+rVV10": 2.31, "r²SCAN": 2.31, "PBEsol": 1.83, "LDA": 2.06, "HSE06": 3.19}], "agreement": {"margin": 0.03, "all methods": {"on_each_member's_sign": {"agree": 2, "disagree": 0}, "on_each_pair's_order": {"agree": 0, "disagree": 0, "too_close_to_tell": 1}}, "r²SCAN against r²SCAN+rVV10": {"on_each_member's_sign": {"agree": 2, "disagree": 0}, "on_each_pair's_order": {"agree": 0, "disagree": 0, "too_close_to_tell": 1}, "mean_difference": -0.005, "mean_absolute_difference_as_percent_of_the_mean_size": 0.2, "mean_absolute_difference_in_changes_between_members_as_percent_of_their_mean_size": null}, "PBEsol against r²SCAN+rVV10": {"on_each_member's_sign": {"agree": 2, "disagree": 0}, "on_each_pair's_order": {"agree": 0, "disagree": 0, "too_close_to_tell": 1}, "mean_difference": -0.48, "mean_absolute_difference_as_percent_of_the_mean_size": 20.7, "mean_absolute_difference_in_changes_between_members_as_percent_of_their_mean_size": null}, "LDA against r²SCAN+rVV10": {"on_each_member's_sign": {"agree": 2, "disagree": 0}, "on_each_pair's_order": {"agree": 0, "disagree": 0, "too_close_to_tell": 1}, "mean_difference": -0.255, "mean_absolute_difference_as_percent_of_the_mean_size": 11.0, "mean_absolute_difference_in_changes_between_members_as_percent_of_their_mean_size": null}, "HSE06 against r²SCAN+rVV10": {"on_each_member's_sign": {"agree": 2, "disagree": 0}, "on_each_pair's_order": {"agree": 0, "disagree": 0, "too_close_to_tell": 1}, "mean_difference": 0.88, "mean_absolute_difference_as_percent_of_the_mean_size": 37.9, "mean_absolute_difference_in_changes_between_members_as_percent_of_their_mean_size": null}}}, {"quantity": "the barrier to uniform reversal by the layered hexagonal structure, in meV per formula unit", "methods_and_checks": ["DFT, from structures that the learned potential PET-MAD proposed. Each semilocal functional has its own relaxations, and any other method is a single point on those of r²SCAN+rVV10. A barrier is its top over the starting state, so it leaves out the larger climb from any lower structure on the way. Barriers have no measured values. The nearest checks against measurements follow, for r²SCAN+rVV10. The steepest slope of a uniform reversal's energy against its polarisation, in stress-free cells, against alloy films' coercive fields: 4.0 times as large on 9 values (mark 50%). This missed our marks. In clamped AlScN it's 6 times. Films switch by nuclei and moving walls. That slope's relative changes, against those of coercive fields: the changes are 39% off; 12 of 14 go the right way. This met our marks."], "members": [{"member": "Nb", "r²SCAN+rVV10": 431.0, "r²SCAN": 437.3, "PBEsol": 409.9, "LDA": 425.3, "HSE06": 432.2}, {"member": "Ta", "r²SCAN+rVV10": 432.3, "r²SCAN": 438.8, "PBEsol": 411.5, "LDA": 427.0, "HSE06": 433.5}], "agreement": {"margin": 2.0, "all methods": {"on_each_member's_sign": {"agree": 2, "disagree": 0}, "on_each_pair's_order": {"agree": 0, "disagree": 0, "too_close_to_tell": 1}}, "r²SCAN against r²SCAN+rVV10": {"on_each_member's_sign": {"agree": 2, "disagree": 0}, "on_each_pair's_order": {"agree": 0, "disagree": 0, "too_close_to_tell": 1}, "mean_difference": 6.4, "mean_absolute_difference_as_percent_of_the_mean_size": 1.5, "mean_absolute_difference_in_changes_between_members_as_percent_of_their_mean_size": null}, "PBEsol against r²SCAN+rVV10": {"on_each_member's_sign": {"agree": 2, "disagree": 0}, "on_each_pair's_order": {"agree": 0, "disagree": 0, "too_close_to_tell": 1}, "mean_difference": -21.0, "mean_absolute_difference_as_percent_of_the_mean_size": 4.9, "mean_absolute_difference_in_changes_between_members_as_percent_of_their_mean_size": null}, "LDA against r²SCAN+rVV10": {"on_each_member's_sign": {"agree": 2, "disagree": 0}, "on_each_pair's_order": {"agree": 0, "disagree": 0, "too_close_to_tell": 1}, "mean_difference": -5.5, "mean_absolute_difference_as_percent_of_the_mean_size": 1.3, "mean_absolute_difference_in_changes_between_members_as_percent_of_their_mean_size": null}, "HSE06 against r²SCAN+rVV10": {"on_each_member's_sign": {"agree": 2, "disagree": 0}, "on_each_pair's_order": {"agree": 0, "disagree": 0, "too_close_to_tell": 1}, "mean_difference": 1.2, "mean_absolute_difference_as_percent_of_the_mean_size": 0.3, "mean_absolute_difference_in_changes_between_members_as_percent_of_their_mean_size": null}}}, {"quantity": "the barrier on the lowest free path found, in meV per formula unit", "methods_and_checks": ["DFT, from structures that the learned potential PET-MAD proposed. Each semilocal functional has its own relaxations, and any other method is a single point on those of r²SCAN+rVV10. A barrier is its top over the starting state, so it leaves out the larger climb from any lower structure on the way. On a free path the rows of atoms needn't reverse in step, so its barrier depends on the cell's size. The main method is r²SCAN+rVV10. The other methods have only the saddle that is highest in the main one. Barriers have no measured values. The nearest checks against measurements follow, for r²SCAN+rVV10. The steepest slope of a uniform reversal's energy against its polarisation, in stress-free cells, against alloy films' coercive fields: 4.0 times as large on 9 values (mark 50%). This missed our marks. In clamped AlScN it's 6 times. Films switch by nuclei and moving walls. That slope's relative changes, against those of coercive fields: the changes are 39% off; 12 of 14 go the right way. This met our marks."], "members": [{"member": "Nb", "r²SCAN+rVV10": 115.2, "r²SCAN": 109.7, "PBEsol": 107.7, "LDA": 114.8, "HSE06": 106.5}, {"member": "Ta", "r²SCAN+rVV10": 114.6, "r²SCAN": 108.4, "PBEsol": 107.3, "LDA": 115.1, "HSE06": 104.9}], "agreement": {"margin": 2.0, "all methods": {"on_each_member's_sign": {"agree": 2, "disagree": 0}, "on_each_pair's_order": {"agree": 0, "disagree": 0, "too_close_to_tell": 1}}, "r²SCAN against r²SCAN+rVV10": {"on_each_member's_sign": {"agree": 2, "disagree": 0}, "on_each_pair's_order": {"agree": 0, "disagree": 0, "too_close_to_tell": 1}, "mean_difference": -5.85, "mean_absolute_difference_as_percent_of_the_mean_size": 5.1, "mean_absolute_difference_in_changes_between_members_as_percent_of_their_mean_size": null}, "PBEsol against r²SCAN+rVV10": {"on_each_member's_sign": {"agree": 2, "disagree": 0}, "on_each_pair's_order": {"agree": 0, "disagree": 0, "too_close_to_tell": 1}, "mean_difference": -7.4, "mean_absolute_difference_as_percent_of_the_mean_size": 6.4, "mean_absolute_difference_in_changes_between_members_as_percent_of_their_mean_size": null}, "LDA against r²SCAN+rVV10": {"on_each_member's_sign": {"agree": 2, "disagree": 0}, "on_each_pair's_order": {"agree": 0, "disagree": 0, "too_close_to_tell": 1}, "mean_difference": 0.05, "mean_absolute_difference_as_percent_of_the_mean_size": 0.4, "mean_absolute_difference_in_changes_between_members_as_percent_of_their_mean_size": null}, "HSE06 against r²SCAN+rVV10": {"on_each_member's_sign": {"agree": 2, "disagree": 0}, "on_each_pair's_order": {"agree": 0, "disagree": 0, "too_close_to_tell": 1}, "mean_difference": -9.2, "mean_absolute_difference_as_percent_of_the_mean_size": 8.0, "mean_absolute_difference_in_changes_between_members_as_percent_of_their_mean_size": null}}}, {"quantity": "the polarisation that reverses by the layered hexagonal structure, in μC/cm²", "methods_and_checks": ["DFT, from structures that the learned potential PET-MAD proposed. Each semilocal functional has its own relaxations, and any other method is a single point on those of r²SCAN+rVV10. The nearest checks against measurements follow, for r²SCAN+rVV10. The polarisation, against the remanent one of AlScN, AlBN, AlYN, AlGdN, GaScN and ZnMgO films: 7% off on 15 values (mark 10%); the changes are 37% off; 6 of 6 go the right way. This met our marks."], "members": [{"member": "Nb", "r²SCAN+rVV10": 132.5, "r²SCAN": 131.9, "PBEsol": 132.1, "LDA": 134.8}, {"member": "Ta", "r²SCAN+rVV10": 132.5, "r²SCAN": 131.9, "PBEsol": 132.1, "LDA": 134.8}], "agreement": {"margin": 0.3, "all methods": {"on_each_member's_sign": {"agree": 2, "disagree": 0}, "on_each_pair's_order": {"agree": 0, "disagree": 0, "too_close_to_tell": 1}}, "r²SCAN against r²SCAN+rVV10": {"on_each_member's_sign": {"agree": 2, "disagree": 0}, "on_each_pair's_order": {"agree": 0, "disagree": 0, "too_close_to_tell": 1}, "mean_difference": -0.6, "mean_absolute_difference_as_percent_of_the_mean_size": 0.5, "mean_absolute_difference_in_changes_between_members_as_percent_of_their_mean_size": null}, "PBEsol against r²SCAN+rVV10": {"on_each_member's_sign": {"agree": 2, "disagree": 0}, "on_each_pair's_order": {"agree": 0, "disagree": 0, "too_close_to_tell": 1}, "mean_difference": -0.4, "mean_absolute_difference_as_percent_of_the_mean_size": 0.3, "mean_absolute_difference_in_changes_between_members_as_percent_of_their_mean_size": null}, "LDA against r²SCAN+rVV10": {"on_each_member's_sign": {"agree": 2, "disagree": 0}, "on_each_pair's_order": {"agree": 0, "disagree": 0, "too_close_to_tell": 1}, "mean_difference": 2.3, "mean_absolute_difference_as_percent_of_the_mean_size": 1.7, "mean_absolute_difference_in_changes_between_members_as_percent_of_their_mean_size": null}}}]}